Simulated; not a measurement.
{"formula": "Sc2Ni15Cu2", "space_group": "R-3m", "property": "electric field gradients and quadrupole couplings", "method": {"name": "r²SCAN", "program": "our DFT code", "known_error": "In our tests on 74 crystals, none a known magnet or with a U, 83 quadrupole couplings lay typically 10% from the measured ones, but small ones can be far off, and in four salts with nearly degenerate d orbitals Fe's Mössbauer splittings were mostly 1.6 to 3 times too large."}, "notes": ["The gradients are for atoms at rest. Vzz is the tensor's principal value of largest size. A coupling is the size of eQVzz/h, for the isotope's tabulated quadrupole moment Q (Stone, IAEA, INDC(NDS)-0833, 2021). A site's number counts its element's sites in the structure's order.", "The gradients are those of the magnetic state, whose order, uneven filling of the orbitals or slight distortion can give a site a gradient or an asymmetry that the structure's symmetry forbids. Where it makes a site's atoms differ, the largest is given. An NQR line leaves out the hyperfine field of that order, which would split it.", "The remaining notes are on the crystal's structure and ground state.", "r²SCAN can give a metal moments that are too large, or that the real one lacks, and can choose the wrong order."], "caution": "Some of these results are doubtful; see the notes after them.", "structure": {"cell": {"a": 8.11, "c": 11.869}, "sites": [["Sc", "6c", 0, 0, 0.3426], ["Ni", "9d", 0.5, 0, 0.5], ["Ni", "18f", 0.3033, 0, 0], ["Ni", "18h", 0.1651, 0.8349, 0.4878], ["Cu", "6c", 0, 0, 0.0997]], "relaxed_in": "r²SCAN", "starting_structure": "a calculated one from the Alexandria database"}, "values": {"sites": {"Sc": {"Vzz_1e21_V_per_m2": 2.15, "asymmetry": 0.0, "isotope": "45Sc", "quadrupole_coupling_size_MHz": 11.4, "highest_NQR_line_MHz": 2.45}, "Ni1": {"Vzz_1e21_V_per_m2": -0.75, "asymmetry": 0.74, "isotope": "61Ni", "quadrupole_coupling_size_MHz": 2.96, "highest_NQR_line_MHz": 1.61}, "Ni2": {"Vzz_1e21_V_per_m2": 0.93, "asymmetry": 0.02, "isotope": "61Ni", "quadrupole_coupling_size_MHz": 3.64, "highest_NQR_line_MHz": 1.82}, "Ni3": {"Vzz_1e21_V_per_m2": -0.76, "asymmetry": 0.46, "isotope": "61Ni", "quadrupole_coupling_size_MHz": 2.99, "highest_NQR_line_MHz": 1.55}, "Cu": {"Vzz_1e21_V_per_m2": 2.18, "asymmetry": 0.0, "Vzz_axis": "along c (towards a neighbouring Cu)", "isotope": "63Cu", "quadrupole_coupling_size_MHz": 11.6, "highest_NQR_line_MHz": 5.79}}}, "ground_state": {"method": "r²SCAN", "program": "our DFT code", "energy_above_hull_meV_per_atom": 38, "magnetic_order": "ferromagnetic"}, "notes_on_the_results": {"notes": ["By Löwdin's projections, Cu's d orbitals hold 9.76 electrons, and dxy + dx²−y² − (dxz + dyz)/2 − dz² is −0.02, with z along the axis of Vzz. These counts move charge from anions to cations, so they compare only between sites with like neighbours, and to about 0.03 electron. A positive imbalance makes Vzz more positive, but uneven p orbitals, which aren't counted, often outweigh it.", "The gradient at Ni1, Ni2 and Ni3 is less sure than the known error says. In our repeats of gradients over 0.3 × 10²¹ V/m² that passed our other checks, our DFT code's and VASP's sizes differed by over a quarter at 17 of 48 sites of Ni and 12 of 44 of Ir, against 4% of all others.", "At Sc, Ni1, Ni2 and Ni3, a coarser mesh of k-points may change the gradient by up to a quarter, or by 0.04 × 10²¹ V/m² where it is small."]}, "run_times": {"this_property": ["Our DFT code, r²SCAN single point with electric field gradients, 2 runs (19 atoms, spin-polarised): 37 s (500 k-points) and 2.5 min (832 k-points) on 16 vCPUs.", "Our DFT code, r²SCAN single point (19 atoms, 500 k-points, spin-polarised): 50 s on 16 vCPUs (AMD EPYC).", "Together these used 64 vCPU-minutes."]}}